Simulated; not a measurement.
{"material": "amorphous Ge₄₀Sb₂₀Se₄₀", "family": "selector and phase-change alloys", "design": {"base": "Sb", "second": "Ge", "second_percent": 40, "third": "Se", "third_percent": 40, "fourth": null, "fourth_percent": 0}, "nominal_atomic_percent": {"Ge": 40.0, "Sb": 20.0, "Se": 40.0}, "method": "One cell of this glass, which learned potentials quenched from the melt and DFT then relaxed. One cell's values scatter about the glass's. The melts were cooled under a load, which was chosen to bring six trial glasses near their measured densities. So fast a quench leaves more disorder than a real glass has, and the composition may really crystallise or unmix. VASP then calculated the cells in r²SCAN+rVV10 at one k-point, without spin. A cell counts as relaxed if no force is over 0.15 eV/Å. A learned potential proposes how the ions follow a strain or a field, and directions in which it slides are pinned. That can leave one cell's modulus a fifth too high. The moduli are Voigt's averages, an upper bound. Neighbours are counted within 0.4 Å of the sum of their covalent radii but not across four-membered rings, and their means are over the atoms. The mean bond length averages each kind of bond's median. The formation energy is from the elements' crystals and molecules, whose runs had their own cutoff and k-meshes, with no correction. The electrons' responses are plain r²SCAN's. The spectrum is of independent electrons on a finer mesh, with the empty bands raised by HSE06's shift. Tauc's line is fitted where α is 100,000 to 400,000 per cm. The index is at 1550 nm, from that spectrum alone. The index leaves out the defects' absorption, below the Tauc gap or under 0.25 eV in r²SCAN. A nearly gapless cell's index can be a fifth from the others'.", "check_against_measurements": {"summary": "Against measurements on chalcogenide films and glasses, this method's mean error, and its root-mean-square error in a change, were: density 3% low and 4% (32 cases, and 1 with no value); Young's modulus 14% low and 20% (32 cases); index 7% high and 11% (18 cases); dielectric constant κ 4% high and 24% (8 cases, and 2 with no value); Tauc gap 22% low and 29% (27 cases). Over amorphous materials of all sorts, they were 1% high and 2% for 50 bond lengths, and 1% high and 13% for 53 coordination numbers. Between like materials the Tauc gap did no better than predicting no change. There were too few cases to judge dielectric constant κ. No formation energy or thermal conductivity was compared.", "properties": {"density": {"bar": "met", "least_change_taken_as_resolved": "10%"}, "Young's modulus": {"bar": "missed, with an error in a change of 20%, against a bar of 13% and 44% for predicting no change", "least_change_taken_as_resolved": "22%"}, "refractive index": {"bar": "missed, with an error in a change of 11%, against a bar of 3.5% and 22% for predicting no change", "least_change_taken_as_resolved": "13%"}, "mean bond length": {"bar": "missed, with an error in a change of 2.7% among films, against a bar of 2% and 22% for predicting no change", "least_change_taken_as_resolved": "4%"}, "mean coordination number": {"bar": "missed, with an error in a change of 13% (15% among films), against a bar of 10% and 69% for predicting no change", "least_change_taken_as_resolved": "17%"}}, "failed": {"Tauc gap, between like materials": "an error in a change of 29%, against a bar of 9% and 24% for predicting no change"}}, "atoms_in_the_cell": {"Ge": 40, "Sb": 20, "Se": 40}, "density_g_per_cm3": 5.192, "youngs_modulus_gpa": 35.75, "mean_coordination": 3.1, "mean_bond_length_angstrom": 2.565, "formation_energy_ev_per_atom": -0.056, "static_dielectric_constant": 23.945, "refractive_index": 4.299, "tauc_gap_ev": 0.53, "bulk_modulus_gpa": 26.801, "shear_modulus_gpa": 13.99, "electronic_dielectric_constant": 14.624, "hse06_gap_between_levels_at_gamma_ev": 0.771, "failures": [], "structure_from_the_learned_potential": {"cubic_cell_side_angstrom": 13.953, "positions_angstrom": {"Ge": [[12.916, 2.541, 13.171], [9.542, 7.087, 11.22], [4.23, 13.379, 0.611], [4.093, 5.559, 8.272], [0.549, 12.999, 4.908], [10.731, 3.039, 4.378], [11.549, 3.993, 2.268], [11.499, 7.72, 1.307], [13.793, 5.044, 2.546], [7.754, 12.673, 2.096], [12.892, 5.024, 6.7], [4.911, 8.206, 2.808], [10.298, 8.549, 13.141], [1.504, 0.055, 0.951], [3.826, 11.257, 10.442], [6.154, 10.117, 13.273], [2.108, 10.385, 3.081], [8.107, 8.856, 0.31], [8.999, 0.078, 9.537], [13.499, 11.068, 11.737], [5.377, 4.172, 10.907], [1.592, 5.595, 11.633], [13.687, 6.299, 4.741], [12.357, 9.593, 6.095], [1.562, 7.953, 10.841], [8.847, 11.606, 5.895], [3.893, 8.762, 10.866], [8.496, 9.973, 9.028], [10.093, 3.826, 9.338], [4.896, 3.039, 0.815], [11.333, 13.07, 3.009], [2.782, 1.605, 5.595], [1.929, 3.724, 2.324], [7.66, 10.845, 3.788], [2.053, 7.194, 5.432], [13.778, 12.968, 2.497], [12.823, 2.728, 5.753], [5.413, 12.746, 7.096], [1.04, 12.88, 12.665], [7.298, 12.244, 8.798]], "Sb": [[2.682, 9.332, 7.053], [2.16, 12.775, 8.926], [11.668, 7.222, 9.747], [5.426, 9.791, 4.868], [5.379, 2.361, 6.36], [10.44, 5.846, 7.559], [6.037, 5.778, 2.57], [10.809, 10.948, 11.97], [7.333, 1.264, 2.894], [2.859, 3.875, 9.98], [13.329, 0.402, 7.021], [12.047, 0.714, 11.098], [11.112, 10.016, 9.27], [6.851, 7.608, 6.13], [8.476, 6.461, 3.978], [12.969, 5.172, 12.447], [0.388, 8.196, 8.465], [6.571, 1.87, 11.903], [5.104, 6.569, 12.227], [7.357, 6.275, 0.081]], "Se": [[1.186, 2.401, 0.293], [0.687, 5.531, 8.217], [4.496, 7.972, 8.611], [0.283, 8.951, 12.55], [11.212, 11.612, 5.076], [7.395, 2.68, 0.309], [5.934, 12.346, 10.781], [0.652, 10.535, 5.368], [10.178, 5.605, 1.19], [0.818, 2.284, 4.101], [6.737, 12.513, 13.911], [12.054, 7.949, 4.292], [11.059, 13.15, 8.882], [8.91, 9.151, 6.731], [8.815, 9.054, 2.646], [11.36, 2.035, 0.966], [9.98, 12.44, 1.195], [12.317, 2.961, 9.737], [2.923, 13.242, 4.976], [4.957, 0.885, 8.433], [4.366, 9.546, 0.944], [3.767, 5.494, 5.859], [1.494, 1.836, 7.593], [0.071, 10.721, 1.711], [0.14, 11.119, 9.358], [8.71, 3.927, 5.237], [9.5, 0.773, 11.794], [7.566, 8.085, 10.205], [6.778, 0.298, 5.532], [2.49, 7.761, 3.078], [8.684, 2.162, 8.343], [10.04, 0.725, 4.272], [4.714, 1.262, 2.563], [13.707, 6.601, 0.697], [4.169, 1.361, 12.886], [3.073, 11.573, 12.723], [1.384, 0.445, 10.81], [9.128, 4.695, 11.414], [3.023, 5.853, 13.559], [6.281, 4.694, 8.713]]}}, "structure_relaxed_by_dft": {"cubic_cell_side_angstrom": 13.956, "positions_angstrom": {"Ge": [[12.837, 2.743, 13.119], [9.537, 7.014, 11.265], [4.252, 13.285, 0.72], [4.054, 5.577, 8.29], [0.595, 12.89, 4.967], [10.813, 3.043, 4.398], [11.633, 4.054, 2.328], [11.606, 7.93, 1.393], [13.882, 5.074, 2.58], [7.821, 12.653, 2.093], [12.926, 5.004, 6.738], [4.908, 8.137, 2.716], [10.335, 8.492, 13.155], [1.478, 0.122, 0.902], [3.672, 11.311, 10.327], [6.147, 10.137, 13.177], [2.21, 10.362, 2.934], [8.049, 8.785, 0.211], [9.01, 0.113, 9.615], [13.422, 11.085, 11.741], [5.367, 4.006, 10.899], [1.593, 5.682, 11.634], [13.737, 6.274, 4.785], [12.358, 9.548, 6.114], [1.68, 8.066, 10.848], [8.786, 11.598, 5.864], [4.057, 8.856, 10.958], [8.351, 9.977, 9.1], [10.113, 3.787, 9.312], [4.824, 2.98, 0.894], [11.387, 13.018, 3.057], [2.727, 1.623, 5.553], [1.953, 3.646, 2.293], [7.628, 10.791, 3.751], [2.081, 7.201, 5.45], [13.84, 12.988, 2.535], [12.877, 2.713, 5.785], [5.544, 12.817, 7.025], [0.988, 12.895, 12.652], [7.259, 12.344, 8.892]], "Sb": [[2.66, 9.332, 7.058], [2.017, 12.915, 8.898], [11.63, 7.235, 9.728], [5.386, 9.738, 4.79], [5.366, 2.4, 6.324], [10.44, 5.821, 7.534], [6.055, 5.721, 2.568], [10.721, 10.925, 11.995], [7.434, 1.269, 2.864], [2.81, 3.891, 10.005], [13.304, 0.353, 7.028], [12.101, 0.767, 11.154], [10.979, 10.035, 9.281], [6.791, 7.58, 6.073], [8.481, 6.491, 3.95], [12.948, 5.444, 12.539], [0.376, 8.295, 8.507], [6.495, 1.685, 11.95], [5.169, 6.359, 12.216], [7.408, 6.145, 0.068]], "Se": [[1.126, 2.466, 0.181], [0.743, 5.626, 8.188], [4.466, 7.979, 8.602], [0.199, 8.94, 12.512], [11.195, 11.602, 5.1], [7.343, 2.681, 0.297], [5.733, 12.541, 10.75], [0.668, 10.434, 5.207], [10.31, 5.752, 1.337], [0.761, 2.226, 4.056], [6.762, 12.526, 13.914], [12.012, 7.851, 4.338], [11.063, 13.152, 8.922], [8.798, 9.197, 6.753], [8.774, 9.004, 2.59], [11.352, 2.144, 0.952], [10.068, 12.334, 1.229], [12.342, 2.904, 9.615], [2.965, 13.215, 5.1], [4.917, 0.884, 8.369], [4.299, 9.38, 0.794], [3.807, 5.52, 5.84], [1.422, 1.899, 7.564], [0.197, 10.792, 1.554], [0.037, 11.185, 9.361], [8.815, 3.91, 5.295], [9.546, 0.898, 11.839], [7.521, 8.025, 10.249], [6.967, 0.435, 5.595], [2.489, 7.727, 3.066], [8.639, 2.137, 8.361], [10.13, 0.715, 4.298], [4.8, 1.163, 2.664], [13.813, 6.723, 0.814], [4.116, 1.267, 13.001], [3.036, 11.614, 12.663], [1.349, 0.529, 10.843], [9.2, 4.603, 11.437], [3.068, 5.664, 13.565], [6.233, 4.608, 8.663]]}}, "run_times": ["melt and quench on a learned NEP in LAMMPS, and an anneal on PET-MAD-S 1.6, 6 runs (100 atoms): 1,346 to 2,042 s each on 4 vCPUs (AMD EPYC).", "r²SCAN+rVV10 relaxation in VASP, 6 runs (100 atoms): 327 to 1,135 s each on 16 vCPUs (AMD EPYC, Intel Xeon).", "r²SCAN response to a field in VASP, 4 runs (100 atoms): 1,589 to 2,535 s each on 16 vCPUs (AMD EPYC, Intel Xeon).", "r²SCAN+rVV10 force constants in VASP, 4 runs (100 atoms): 450 to 652 s each on 16 vCPUs (AMD EPYC, Intel Xeon).", "r²SCAN+rVV10 elastic constants in VASP, 6 runs (100 atoms): 755 to 1,497 s each on 16 vCPUs (AMD EPYC).", "HSE06 levels in VASP, 4 runs (100 atoms): 158 to 273 s each on 16 vCPUs (AMD EPYC).", "r²SCAN optical spectrum in VASP, 4 runs (100 atoms): 507 to 671 s each on 16 vCPUs (AMD EPYC, Intel Xeon)."]}